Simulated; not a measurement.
{"film": "amorphous Al₂SiO₅", "guest": "Fe", "method": "Plane-wave PAW DFT in our DFT code, at Γ, in fixed periodic cells with one added atom of the guest. Many starts were proposed by a learned potential, and r²SCAN found every structure here, with a cutoff of 330 eV, coarse grids and a held total spin. Energies are single points at those structures, with a free spin and the program's search for lower electronic states, in r²SCAN, r²SCAN+rVV10 and PBEsol at 570 eV, and in HSE06 and DD-PBE0 at 510 eV. (The cutoffs are smooth, and the program's warnings quote their upper ends, 10% higher.) Another method may prefer another site, spin or path than r²SCAN's. DD-PBE0 is PBE0 with 1/ε∞ of exact exchange, here 0.39. A full shell with a wide gap was tested for a magnetic state only in r²SCAN. There is no spin–orbit coupling, and no thermal or zero-point term. A cell's highest filled and lowest empty Kohn–Sham levels are given where they lie at the guest, shifted for its images, which can put them outside the gap.", "cells": "The film is modelled by 6 periodic cells, with no surface, which were chosen from 8 for a low energy, a wide gap and few dangling bonds. First the learned potential PET-MAD-S 1.6 quenched them from the melt at a median rate of about 70 K/ps, with springs to keep hot anions from pairing. r²SCAN, in an earlier build of our DFT code, then aged each by keeping whichever of over 100 local disturbances lowered it, and r²SCAN+rVV10 relaxed it to zero stress. This record uses 2 of them.", "check_against_measurements": "We found no measured energy of solution or charge level to check these against. Ten ions' bonds in silica, two silicate glasses and As₂Se₃ were a mean of 3.7% from those in X-ray absorption, and mostly too long, which missed our mark of 3%. The measured ions have compensating charges nearby, which these lack, and six are in a glass of another composition.", "known_errors": "Cells scatter by a median 0.14 eV, and in 10 trials another seed's first search moved the stablest energy by a mean of 0.15 eV (each about 6% of a typical one), and at worst by 0.65 eV. In cells four times as large, 9 energies at charge +1 moved by a mean of 0.02 eV (about 1%), 16 at +2 by 0.10 eV (2%), and 10 at higher charges by 0.25 eV (5%), and at worst by 0.53 eV. About a tenth of charged sites have a potential that is centred away from the guest, and can be further off. VASP's r²SCAN, at the same structures, differed from 21 energies of solution by a mean of 0.04 eV (1.5%). A search twice as hard found a site over 0.1 eV lower for 16 of 81 charges, and ended that much higher for 3. Real films have rarer and deeper sites, and other defects, than a few small cells do, and their density may differ.", "film_alone": {"atoms_in_a_cell": {"Al": 28, "O": 70, "Si": 14}, "density_g_per_cm3": 2.85, "r²SCAN_permittivity_at_Γ_as_a_median_of_three_cells": {"static": 6.53, "optical": 2.55}, "gap_at_Γ_eV": {"r²SCAN": 4.64, "r²SCAN+rVV10": 4.55, "PBEsol": 3.92, "HSE06": 5.75, "DD-PBE0": 7.94}}, "definitions": "An energy of solution is that of moving one atom from its own crystal (ferromagnetic bcc Fe, relaxed in each semilocal method on a dense mesh), or from the vacuum, to the lowest site found in a cell. Any electrons go to or from the middle of that method's gap. A real contact sets another Fermi level, and each eV higher adds the charge × 1 eV, so a negative energy needn't mean that the metal dissolves. A charge is the whole cell's, and needn't be the guest's oxidation state. Its images are corrected by Kumagai and Oba's scheme. Charges from −1 to +3 were tried. A learned potential relaxed over 100 starts in a cell, in its voids and its bonds, and at each charge r²SCAN relaxed the lowest few and some others. In cell 1 r²SCAN also started from low sites found there for W, Mn and Ta. In cell 2 r²SCAN also started from low sites found there for Ni, Ti and Cu. The guest replaces no atom, so a slow reaction with the film could end lower. A charge has values only if r²SCAN leaves no loose electron, hole or spin in the film in at least half of the cells, though the film's own bonds may take up or give a pair of electrons. A level under 0 or over the gap lies in a band. Two of the film's atoms count as bonded up to 0.33 Å over their covalent radii's sum, unless both are Si, Ge, B or P and they share two or more N, O or C neighbours. A bond is listed as broken or made only if their distance also changes by over 0.5 Å, and a metal's contacts with metals, Si or Ge aren't listed.", "stablest_charge_at_mid-gap": {"r²SCAN": "+2", "r²SCAN+rVV10": "+2", "PBEsol": "+2", "HSE06": "+2", "DD-PBE0": "+2"}, "its_mean_energy_of_solution_eV": {"from_its_crystal": {"r²SCAN": 0.91, "r²SCAN+rVV10": 0.76, "PBEsol": 1.61}, "from_the_free_atom": {"r²SCAN": -3.71, "r²SCAN+rVV10": -4.13, "PBEsol": -4.05, "HSE06": -3.85, "DD-PBE0": -4.33}}, "references'_moments_μB": {"the_free_atom": 4.0, "an_atom_of_its_crystal": {"r²SCAN": 2.6, "r²SCAN+rVV10": 2.6, "PBEsol": 2.1}}, "mean_charge_levels_over_the_valence_edge_eV": {"r²SCAN": {"+3/+2": 0.32, "+2/+1": 3.15, "+1/−1": 3.51}, "r²SCAN+rVV10": {"+3/+2": 0.32, "+2/+1": 3.17, "+1/−1": 3.49}, "PBEsol": {"+3/+2": 0.16, "+2/+1": 2.54, "+1/−1": 3.2}, "HSE06": {"+3/+2": 0.85, "+2/+1": 4.25, "+1/0": 4.4, "0/−1": 4.48}, "DD-PBE0": {"+3/+2": 2.07, "+2/0": 5.77, "0/−1": 6.06}}, "methods_agree_on": {"the_stablest_charge": true, "the_sign_from_its_crystal": true, "the_sign_from_the_free_atom": true}, "by_charge": {"0": {"mean_from_its_crystal_eV": {"r²SCAN": 3.04, "r²SCAN+rVV10": 2.93, "PBEsol": 3.63}, "mean_from_the_free_atom_eV": {"r²SCAN": -1.59, "r²SCAN+rVV10": -1.95, "PBEsol": -2.02, "HSE06": -0.94, "DD-PBE0": -0.74}, "r²SCAN_lowest_sites": {"cell 1": {"film's_bonds_changed": {"broken": {"Al–O": 3, "Si–O": 1}, "made": {"Al–O": 3}}, "neighbours_Å": "O 2.19, O 2.19, O 2.30, O 2.46, Si 2.56", "guest's_Bader_charge_e": 1.15, "cell's_moment_μB": 4.0, "guest's_Hirshfeld_moment_μB": 3.59, "highest_filled_level": {"over_the_film's_valence_edge_eV": 2.23, "share_on_the_guest": 0.92}, "lowest_empty_level": {"over_the_film's_valence_edge_eV": 3.67, "share_on_the_guest": 0.87}, "atoms_within_3.6_Å_of_the_guest_xyz": "O 0.67 2.03 -0.47; O -0.54 -1.02 -1.86; O 2.09 -0.53 -0.80; O 1.31 1.17 1.72; Si -2.47 0.48 0.46; O 0.89 -2.50 0.16; O -1.65 -2.14 0.30; Si -1.36 -2.27 -1.27; Si 1.80 2.32 0.68; Si 2.39 -1.87 0.04; Al -0.08 0.16 -3.10; O -1.14 1.63 -2.45; Al 0.00 1.40 2.83; Al -0.54 3.00 -1.27; O -0.91 -0.06 3.19; O 1.41 1.11 -2.84; Al 2.90 0.78 -1.67; O -2.71 2.12 0.47"}, "cell 2": {"from_its_crystal_eV": 3.09, "film's_bonds_changed": "none", "neighbours_Å": "O 2.01, O 2.25, Al 2.94, Al 3.12", "guest's_Bader_charge_e": 0.3, "cell's_moment_μB": 4.0, "guest's_Hirshfeld_moment_μB": 3.51, "highest_filled_level": {"over_the_film's_valence_edge_eV": 3.03, "share_on_the_guest": 0.36}, "lowest_empty_level": {"over_the_film's_valence_edge_eV": 4.39, "share_on_the_guest": 0.57}}}}, "+1": {"mean_from_its_crystal_eV": {"r²SCAN+rVV10": 1.65, "PBEsol": 2.19}, "mean_from_the_free_atom_eV": {"r²SCAN": -2.88, "r²SCAN+rVV10": -3.24, "PBEsol": -3.47, "HSE06": -2.47, "DD-PBE0": -2.43}, "r²SCAN_lowest_sites": {"cell 1": {"charge_correction_in_that_eV": 0.28, "film's_bonds_changed": {"broken": {"Al–O": 1, "Si–O": 1}, "made": {"Al–O": 1, "Si–O": 1}}, "neighbours_Å": "O 1.87, O 2.06, O 2.19, O 2.32, Si 2.37", "guest's_Bader_charge_e": 0.89, "cell's_moment_μB": 3.0, "guest's_Hirshfeld_moment_μB": 2.95, "highest_filled_level": {"over_the_film's_valence_edge_eV": 2.48, "share_on_the_guest": 0.87}}, "cell 2": {"charge_correction_in_that_eV": 0.31, "film's_bonds_changed": "none", "neighbours_Å": "O 1.89, O 1.98, Al 2.81", "guest's_Bader_charge_e": 0.78, "cell's_moment_μB": 3.0, "guest's_Hirshfeld_moment_μB": 2.99, "highest_filled_level": {"over_the_film's_valence_edge_eV": 1.54, "share_on_the_guest": 0.74}}}}, "+2": {"mean_from_its_crystal_eV": {"r²SCAN": 0.91, "r²SCAN+rVV10": 0.76, "PBEsol": 1.61}, "mean_from_the_free_atom_eV": {"r²SCAN": -3.71, "r²SCAN+rVV10": -4.13, "PBEsol": -4.05, "HSE06": -3.85, "DD-PBE0": -4.33}, "r²SCAN_lowest_sites": {"cell 1": {"charge_correction_in_that_eV": 0.66, "film's_bonds_changed": {"broken": {"Al–O": 4, "Si–O": 1}, "made": {"Al–O": 5, "Si–O": 1}}, "neighbours_Å": "O 1.95, O 1.98, O 2.10, O 2.25", "guest's_Bader_charge_e": 1.41, "cell's_moment_μB": 4.0, "guest's_Hirshfeld_moment_μB": 3.61, "highest_filled_level": {"over_the_film's_valence_edge_eV": 1.27, "share_on_the_guest": 0.9}, "lowest_empty_level": {"over_the_film's_valence_edge_eV": 3.02, "share_on_the_guest": 0.85}, "atoms_within_3.6_Å_of_the_guest_xyz": "O 0.40 -0.73 1.76; O 0.74 -1.06 -1.51; O -1.19 1.57 -0.72; O 0.64 1.83 1.12; O -0.80 -2.64 0.15; Al 1.55 0.67 2.23; Al -1.16 2.59 0.81; Al 0.22 -2.74 -1.27; O -1.56 -0.15 -2.72; Si -2.21 1.19 -1.95; Al 0.20 -2.65 1.76; Al 0.06 -0.74 -3.15; O -2.16 1.57 1.85; O 3.04 0.06 1.21; O 2.29 -2.50 0.71"}, "cell 2": {"from_its_crystal_eV": 1.12, "charge_correction_in_that_eV": 1.07, "film's_bonds_changed": {"broken": {"Al–O": 4, "Si–O": 1}, "made": {"Al–O": 2, "Si–O": 1}}, "neighbours_Å": "O 2.03, O 2.12, O 2.13, O 2.19, O 2.23", "guest's_Bader_charge_e": 1.48, "cell's_moment_μB": 4.0, "guest's_Hirshfeld_moment_μB": 3.65, "highest_filled_level": {"over_the_film's_valence_edge_eV": 0.42, "share_on_the_guest": 0.89}, "lowest_empty_level": {"over_the_film's_valence_edge_eV": 1.89, "share_on_the_guest": 0.88}}}}, "+3": {"mean_from_its_crystal_eV": {"r²SCAN": 2.91, "r²SCAN+rVV10": 2.71, "PBEsol": 3.41}, "mean_from_the_free_atom_eV": {"r²SCAN": -1.71, "r²SCAN+rVV10": -2.17, "PBEsol": -2.24, "HSE06": -1.82, "DD-PBE0": -2.44}, "r²SCAN_lowest_sites": {"cell 1": {"charge_correction_in_that_eV": 1.74, "film's_bonds_changed": {"broken": {"Al–O": 5, "Si–O": 1}, "made": {"Al–O": 6, "Si–O": 1}}, "neighbours_Å": "O 1.88, O 1.90, O 1.98, O 2.01", "guest's_Bader_charge_e": 1.84, "cell's_moment_μB": 5.0, "guest's_Hirshfeld_moment_μB": 4.11, "highest_filled_level": {"over_the_film's_valence_edge_eV": -1.73, "share_on_the_guest": 0.21}, "lowest_empty_level": {"over_the_film's_valence_edge_eV": 0.11, "share_on_the_guest": 0.85}}, "cell 2": {"from_its_crystal_eV": 3.39, "charge_correction_in_that_eV": 2.25, "film's_bonds_changed": {"broken": {"Al–O": 1}}, "neighbours_Å": "O 1.90, O 1.94, O 1.96, O 1.97, O 2.12", "guest's_Bader_charge_e": 1.88, "cell's_moment_μB": 5.0, "guest's_Hirshfeld_moment_μB": 4.1, "lowest_empty_level": {"over_the_film's_valence_edge_eV": -0.3, "share_on_the_guest": 0.85}, "atoms_within_3.6_Å_of_the_guest_xyz": "O -1.80 0.32 0.50; O -0.21 -1.44 -1.29; O 1.21 -1.23 0.94; O 1.54 0.55 -1.10; O 0.41 1.96 0.69; Al 1.36 -0.93 -2.03; O -1.36 0.99 -2.14; Al -2.47 1.29 -0.84; Al 2.28 1.85 -0.02; Si -2.37 0.62 2.06; Si 2.81 -0.88 1.28; Al 0.24 2.04 2.52; O -1.10 1.10 2.89; O 3.02 0.72 1.10; Al 0.70 -2.90 1.41; Al -0.30 3.34 -0.26; Si -1.16 -2.58 -2.03"}}}}, "run_times": ["the guest's starting places, by geometry alone, 2 runs: 5 to 7 s each on 4 vCPUs (AMD EPYC 9755).", "relaxations with a learned potential, and not DFT, 20 runs (113 atoms): 6 to 17 s each on one shared H100.", "relaxations at each charge, in r²SCAN at the searches' cutoff, in our DFT code, 2 runs (113 atoms): 344 to 415 s each on one H100.", "relaxations at each charge, in r²SCAN at the searches' cutoff, in our DFT code, 12 runs (113 atoms): 649 to 1,929 s each on 4 vCPUs (AMD EPYC 9755).", "relaxations of the film with the guest taken out, in r²SCAN at the searches' cutoff, in our DFT code, 4 runs (112 atoms): 158 to 931 s each on 4 vCPUs (AMD EPYC 9755).", "single points in r²SCAN, with the search for lower states, in our DFT code, 3 runs (112 atoms): 93 to 226 s each on 8 vCPUs (AMD EPYC 9755).", "single points in r²SCAN, then r²SCAN+rVV10, then PBEsol, with the search for lower states, in our DFT code, 12 runs (112 to 113 atoms): 40 to 670 s each on 8 vCPUs (AMD EPYC, AMD EPYC 9755).", "single points in HSE06, then DD-PBE0, with the search for lower states, in our DFT code, 2 runs (112 atoms): 13 to 15 s each on one H200.", "single points in HSE06, then DD-PBE0, with the search for lower states, in our DFT code, 10 runs (113 atoms): 27 to 49 s each on one H100.", "the free atom in r²SCAN, in our DFT code (1 atoms): 56 s on 8 vCPUs (AMD EPYC).", "the free atom in r²SCAN+rVV10, in our DFT code (1 atoms): 90 s on 8 vCPUs (AMD EPYC).", "the free atom in PBEsol, in our DFT code (1 atoms): 75 s on 8 vCPUs (AMD EPYC).", "the free atom in HSE06, in our DFT code (1 atoms): 60 s on 8 vCPUs (AMD EPYC).", "the free atom in DD-PBE0, in our DFT code (1 atoms): 199 s on 8 vCPUs (AMD EPYC 9755).", "the guest's own crystal, relaxed in r²SCAN, in our DFT code (1 atoms): 8 s on 8 vCPUs (AMD EPYC).", "the guest's own crystal, relaxed in r²SCAN+rVV10, in our DFT code (1 atoms): 10 s on 8 vCPUs (AMD EPYC).", "the guest's own crystal, relaxed in PBEsol, in our DFT code (1 atoms): 7 s on 8 vCPUs (AMD EPYC)."]}